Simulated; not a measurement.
{"material": "W on 4H-SiC(0001)", "family": "contacts to silicon carbide", "design": {"semiconductor": "4H-SiC", "face": "(0001)", "contact": "W"}, "name": "W on 4H-SiC(0001)", "semiconductor": "4H-SiC", "semiconductor_face": "(0001)", "contact": "W", "contact_structure": "bcc", "contact_space_group": "Im-3m", "spin": "none, so any magnetic order is left out", "terminating_element": null, "segregated_element": null, "method": "Periodic cells of alternating semiconductor and contact, each with two interfaces and its own orientation of the contact, which takes the strain. The learned potential PET-MAD chose each cell's endings and arrangement. Our DFT code then relaxed all but the semiconductor's middle in r²SCAN (PAW, 480 eV). A barrier joins r²SCAN's Fermi level to the bulk's HSE06 band edges through the electrostatic potential in that middle, with spin–orbit coupling in the valence edge. It is the named face's, and the interface energy is the mean of that face's and the opposite one's. The interface energy is against the bulk semiconductor and the strained contact, whose strain energy is the learned potential's, at the chemical potentials given, and against the pure element for any added atoms. A relaxation has settled once its forces are under 0.12 eV/Å and the next step promises under 0.03 eV, or once they are under 0.35 eV/Å and two steps have gained under 0.03 eV.", "check_against_measurements": {"summary": "This method failed its comparison with measurements on such contacts. Against 8 published barriers of cleanly laid or reacted contacts on bare 6H-SiC, it was 0.39 eV off (root mean square), and 0.18 eV too high on average. Seven more, on oxygen-covered 3C-SiC, were 0.71 eV too low. Over all 15, the difference between two contacts was 0.51 eV off, which is worse than the 0.41 eV of predicting none, and had the right sign in only 12 of 23 pairs that differ by 0.2 eV or more. Most compounds, and interface energies, are unchecked. The calculated gaps are 0.11 to 0.14 eV under the measured ones in Hara's thesis (Kyoto University). So these values are this method's, and aren't known to be a real contact's.", "properties": {}}, "notes": ["on this polar face the barrier is rough, as the potential's slope in the semiconductor's middle is followed in a straight line to the face", "every interface is clean and at 0 K; the search lets the outer 3 to 4 Å of each crystal mix, which for a reactive metal can take up most or all of the contact, as that may be only 11 Å thick", "the search is short and can miss the lowest arrangement, and the barriers have no image lowering or band bending", "the k-mesh is shifted to leave out the zone's centre, so states at a band's very edge aren't sampled; a negative barrier means that the Fermi level lies in the band, and its size is rough", "VASP supplied the band edges' small steps from the k-mesh to the true extrema, and the spin–orbit shift", "the search could add or remove outer atoms, so the element that meets the contact needn't be the one that usually ends this face"], "electron_barrier_eV": 1.06, "hole_barrier_eV": 2.07, "hse06_band_gap_eV": 3.14, "interface_energy_J_per_m2": 2.53, "values_are": "means over the cells", "cells_without_a_result": 0, "barrier_standard_error_eV": 0.33, "barrier_standard_error_is": "from these cells' scatter", "chemical_potentials_against_the_elements_eV": {"Si": -0.36, "C": -0.36, "W": 0.0}, "cells": [{"contact_face": "(110)", "contact_strains_percent": [4.0, -2.9], "area_angstrom2": 57.4, "formula": "C63Si70W47", "electron_barrier_eV": 0.49, "hole_barrier_eV": 2.65, "interface_energy_J_per_m2": 2.35, "rough_electron_barrier_at_the_opposite_face_eV": 0.53, "k_mesh": [6, 4, 1], "largest_force_eV_per_angstrom": 0.071, "relaxation_settled": true, "thickest_mixed_layer_angstrom": 0.0, "contact_atoms": 47, "contact_atoms_over_3.6_angstrom_from_the_semiconductors": 32, "structure_from_the_learned_potential": {"lattice_angstrom": [[0.0, 5.327, 0.0], [-10.765, -2.664, 0.0], [0.898, -1.517, 37.587]], "species": ["W", "W", "W", "W", "W", "W", "W", "W", "W", "W", "W", "W", "W", "W", "W", "W", "Si", "Si", "Si", "Si", "Si", "Si", "Si", "C", "C", "C", "C", "C", "C", "C", "Si", "Si", "Si", "Si", "Si", "Si", "Si", "C", "C", "C", "C", "C", "C", "C", "Si", "Si", "Si", "Si", "Si", "Si", "Si", "C", "C", "C", "C", "C", "C", "C", "Si", "Si", "Si", "Si", "Si", "Si", "Si", "C", "C", "C", "C", "C", "C", "C", "Si", "Si", "Si", "Si", "Si", "Si", "Si", "C", "C", "C", "C", "C", "C", "C", "Si", "Si", "Si", "Si", "Si", "Si", "Si", "C", "C", "C", "C", "C", "C", "C", "Si", "Si", "Si", "Si", "Si", "Si", "Si", "C", "C", "C", "C", "C", "C", "C", "Si", "Si", "Si", "Si", "Si", "Si", "Si", "C", "C", "C", "C", "C", "C", "C", "Si", "Si", "Si", "Si", "Si", "Si", "Si", "C", "C", "C", "C", "C", "C", "C", "Si", "Si", "Si", "Si", "Si", "Si", "Si", "W", "W", "W", "W", "W", "W", "W", "W", "W", "W", "W", "W", "W", "W", "W", "W", "W", "W", "W", "W", "W", "W", "W", "W", "W", "W", "W", "W", "W", "W", "W"], "cartesian_positions_angstrom": [[-1.554, 2.677, -16.427], [-2.912, -0.321, -16.414], [-0.199, 0.346, -16.411], [-4.244, 2.014, -16.395], [-9.636, 0.673, -16.394], [-5.579, -0.98, -16.375], [-8.298, -1.663, -16.375], [-6.937, 1.344, -16.352], [-2.21, 1.166, -14.186], [-0.909, 4.201, -14.182], [-7.647, -0.196, -14.164], [-6.23, 2.894, -14.148], [-3.509, 3.505, -14.122], [-10.368, -0.812, -14.115], [-8.98, 2.127, -14.091], [-4.895, 0.555, -14.085], [-1.528, 2.668, -12.326], [-3.153, -0.136, -12.294], [-10.684, -2.524, -12.285], [-4.67, 2.377, -12.253], [-9.174, 0.277, -12.236], [-6.174, -0.314, -12.194], [-7.718, 2.952, -12.182], [-1.54, 2.66, -10.436], [-3.081, -0.046, -10.421], [-10.763, -2.625, -10.406], [-4.619, 2.595, -10.397], [-9.223, 0.06, -10.369], [-6.16, -0.047, -10.35], [-7.697, 2.697, -10.339], [-1.53, 4.434, -9.788], [-3.066, 1.74, -9.783], [-10.763, -0.858, -9.768], [-4.61, -0.937, -9.759], [-6.164, 1.752, -9.751], [-9.236, 1.817, -9.724], [-7.706, -0.866, -9.696], [-1.535, 4.434, -7.906], [-3.07, 1.761, -7.904], [-10.767, -0.879, -7.891], [-4.61, -0.908, -7.888], [-6.156, 1.767, -7.877], [-9.233, 1.791, -7.86], [-7.698, -0.879, -7.842], [-3.069, 3.539, -7.25], [-4.611, 0.876, -7.247], [-1.535, 0.882, -7.25], [-10.768, 0.891, -7.237], [-6.152, 3.545, -7.23], [-9.236, -1.766, -7.219], [-7.694, 0.897, -7.218], [-1.537, 0.884, -5.362], [-9.232, -1.772, -5.342], [-10.768, 0.888, -5.353], [-6.15, 3.55, -5.349], [-7.691, 0.892, -5.341], [-3.072, 3.547, -5.361], [-4.611, 0.884, -5.36], [-10.77, -0.887, -4.718], [-7.69, -0.887, -4.716], [-9.231, 1.777, -4.716], [-4.611, -0.891, -4.722], [-6.149, 1.774, -4.718], [-1.539, 4.438, -4.722], [-3.074, 1.773, -4.724], [-10.765, -0.888, -2.836], [-7.69, -0.888, -2.836], [-9.227, 1.776, -2.836], [-4.614, -0.888, -2.836], [-6.152, 1.776, -2.836], [-1.538, 4.44, -2.836], [-3.076, 1.776, -2.836], [-9.227, 0.0, -2.205], [-6.152, 0.0, -2.205], [-7.69, 2.664, -2.205], [-3.076, 0.0, -2.205], [-4.614, 2.664, -2.205], [0.0, 0.0, -2.205], [-1.538, 2.664, -2.205], [-9.227, 0.0, -0.312], [-6.152, 0.0, -0.312], [-7.69, 2.664, -0.312], [-3.076, 0.0, -0.312], [-4.614, 2.664, -0.312], [0.0, 0.0, -0.312], [-1.538, 2.664, -0.312], [-10.765, -0.888, 0.312], [-7.69, -0.888, 0.312], [-9.227, 1.776, 0.312], [-4.614, -0.888, 0.312], [-6.152, 1.776, 0.312], [-1.538, 4.44, 0.312], [-3.076, 1.776, 0.312], [-10.765, -0.888, 2.199], [-7.69, -0.888, 2.199], [-9.227, 1.776, 2.199], [-4.614, -0.888, 2.199], [-6.152, 1.776, 2.199], [-1.538, 4.44, 2.199], [-3.076, 1.776, 2.199], [-1.538, 0.888, 2.83], [-9.227, -1.776, 2.83], [-10.765, 0.888, 2.83], [-6.152, 3.552, 2.83], [-7.69, 0.888, 2.83], [-3.076, 3.552, 2.83], [-4.614, 0.888, 2.83], [-1.537, 0.893, 4.733], [-9.227, -1.777, 4.737], [-10.765, 0.89, 4.735], [-6.151, 3.552, 4.736], [-7.689, 0.886, 4.737], [-3.075, 3.557, 4.732], [-4.612, 0.891, 4.734], [-10.764, -0.885, 5.345], [-7.69, -0.891, 5.348], [-9.226, 1.773, 5.347], [-4.613, -0.885, 5.341], [-6.152, 1.775, 5.344], [-1.537, 4.445, 5.341], [-3.075, 1.782, 5.34], [-3.075, 1.79, 7.244], [-4.611, -0.881, 7.246], [-1.538, 4.452, 7.246], [-6.15, 1.772, 7.252], [-10.765, -0.883, 7.252], [-9.226, 1.769, 7.255], [-7.689, -0.898, 7.258], [-3.076, 0.018, 7.852], [-4.616, 2.672, 7.853], [-6.152, -0.007, 7.861], [-1.536, 2.68, 7.857], [-10.761, 2.668, 7.862], [-7.689, 2.65, 7.87], [-9.225, -0.008, 7.873], [-4.613, 2.678, 9.762], [-3.073, 0.042, 9.763], [-1.536, 2.702, 9.764], [-10.76, 2.673, 9.763], [-6.148, -0.022, 9.77], [-7.688, 2.624, 9.785], [-9.224, -0.022, 9.785], [-4.592, -0.872, 10.361], [-3.069, 1.826, 10.363], [-1.542, 4.49, 10.365], [-6.133, 1.749, 10.372], [-7.679, -0.937, 10.39], [-0.019, 1.784, 10.384], [-9.241, 1.746, 10.409], [-10.766, 2.66, 12.306], [-6.132, -0.07, 12.298], [-9.191, -0.202, 12.3], [-4.648, 2.736, 12.302], [-7.649, 2.478, 12.312], [-1.589, 2.854, 12.313], [-3.138, 0.189, 12.321], [-5.365, 1.322, 14.43], [-4.021, 4.257, 14.449], [-6.71, -1.611, 14.448], [-10.754, 0.004, 14.455], [-8.039, 0.75, 14.503], [-2.696, 1.897, 14.513], [-9.394, -2.254, 14.523], [-1.346, 4.915, 14.535], [-4.704, 2.815, 16.725], [-3.364, 0.473, 16.734], [-7.375, 2.173, 16.727], [-6.034, -0.17, 16.723], [-10.073, 1.502, 16.74], [-8.726, -0.814, 16.726], [-2.009, 3.464, 16.73], [-0.659, 1.15, 16.742], [-5.372, 1.328, 18.97], [-4.032, 4.322, 18.969], [-8.048, 0.659, 18.971], [-6.709, 3.657, 18.969], [-10.747, -0.006, 18.961], [-9.395, 2.992, 18.965], [-2.685, 1.988, 18.965], [-1.334, 4.983, 18.964]]}, "structure_relaxed_in_r2scan": {"lattice_angstrom": [[0.0, 5.327, 0.0], [-10.765, -2.664, 0.0], [0.895, -1.533, 37.59]], "species": ["W", "W", "W", "W", "W", "W", "W", "W", "W", "W", "W", "W", "W", "W", "W", "W", "Si", "Si", "Si", "Si", "Si", "Si", "Si", "C", "C", "C", "C", "C", "C", "C", "Si", "Si", "Si", "Si", "Si", "Si", "Si", "C", "C", "C", "C", "C", "C", "C", "Si", "Si", "Si", "Si", "Si", "Si", "Si", "C", "C", "C", "C", "C", "C", "C", "Si", "Si", "Si", "Si", "Si", "Si", "Si", "C", "C", "C", "C", "C", "C", "C", "Si", "Si", "Si", "Si", "Si", "Si", "Si", "C", "C", "C", "C", "C", "C", "C", "Si", "Si", "Si", "Si", "Si", "Si", "Si", "C", "C", "C", "C", "C", "C", "C", "Si", "Si", "Si", "Si", "Si", "Si", "Si", "C", "C", "C", "C", "C", "C", "C", "Si", "Si", "Si", "Si", "Si", "Si", "Si", "C", "C", "C", "C", "C", "C", "C", "Si", "Si", "Si", "Si", "Si", "Si", "Si", "C", "C", "C", "C", "C", "C", "C", "Si", "Si", "Si", "Si", "Si", "Si", "Si", "W", "W", "W", "W", "W", "W", "W", "W", "W", "W", "W", "W", "W", "W", "W", "W", "W", "W", "W", "W", "W", "W", "W", "W", "W", "W", "W", "W", "W", "W", "W"], "cartesian_positions_angstrom": [[-1.569, 2.681, -16.392], [-2.914, -0.31, -16.387], [-0.221, 0.338, -16.38], [-4.243, 2.018, -16.381], [-9.66, 0.672, -16.376], [-5.591, -0.974, -16.376], [-8.311, -1.661, -16.371], [-6.952, 1.344, -16.343], [-2.23, 1.192, -14.153], [-0.913, 4.174, -14.141], [-7.656, -0.2, -14.191], [-6.236, 2.898, -14.185], [-3.554, 3.549, -14.133], [-10.35, -0.855, -14.117], [-8.969, 2.1, -14.094], [-4.926, 0.582, -14.099], [-1.544, 2.662, -12.303], [-3.126, -0.13, -12.294], [-10.71, -2.542, -12.279], [-4.67, 2.395, -12.269], [-9.177, 0.258, -12.245], [-6.18, -0.306, -12.208], [-7.705, 2.98, -12.199], [-1.542, 2.658, -10.411], [-3.082, -0.044, -10.408], [-10.763, -2.628, -10.393], [-4.62, 2.603, -10.392], [-9.223, 0.057, -10.364], [-6.161, -0.039, -10.351], [-7.696, 2.7, -10.342], [-1.532, 4.435, -9.789], [-3.072, 1.741, -9.784], [-10.763, -0.859, -9.775], [-4.613, -0.933, -9.766], [-6.163, 1.757, -9.764], [-9.233, 1.816, -9.742], [-7.704, -0.865, -9.713], [-1.533, 4.434, -7.891], [-3.07, 1.762, -7.889], [-10.764, -0.878, -7.88], [-4.612, -0.903, -7.878], [-6.159, 1.767, -7.872], [-9.228, 1.794, -7.858], [-7.695, -0.879, -7.84], [-3.071, 3.542, -7.254], [-4.613, 0.881, -7.253], [-1.533, 0.882, -7.253], [-10.763, 0.893, -7.242], [-6.152, 3.545, -7.239], [-9.234, -1.765, -7.226], [-7.695, 0.895, -7.226], [-1.536, 0.883, -5.354], [-9.231, -1.772, -5.337], [-10.765, 0.89, -5.347], [-6.149, 3.55, -5.346], [-7.69, 0.89, -5.337], [-3.076, 3.545, -5.356], [-4.614, 0.886, -5.355], [-10.768, -0.886, -4.724], [-7.689, -0.888, -4.722], [-9.227, 1.778, -4.721], [-4.612, -0.889, -4.728], [-6.151, 1.775, -4.724], [-1.54, 4.436, -4.727], [-3.075, 1.771, -4.729], [-10.765, -0.888, -2.836], [-7.69, -0.888, -2.836], [-9.227, 1.776, -2.836], [-4.614, -0.888, -2.836], [-6.152, 1.776, -2.836], [-1.538, 4.44, -2.836], [-3.076, 1.776, -2.836], [-9.227, 0.0, -2.205], [-6.152, 0.0, -2.205], [-7.69, 2.664, -2.205], [-3.076, 0.0, -2.205], [-4.614, 2.664, -2.205], [0.0, 0.0, -2.205], [-1.538, 2.664, -2.205], [-9.227, 0.0, -0.312], [-6.152, 0.0, -0.312], [-7.69, 2.664, -0.312], [-3.076, 0.0, -0.312], [-4.614, 2.664, -0.312], [0.0, 0.0, -0.312], [-1.538, 2.664, -0.312], [-10.765, -0.888, 0.312], [-7.69, -0.888, 0.312], [-9.227, 1.776, 0.312], [-4.614, -0.888, 0.312], [-6.152, 1.776, 0.312], [-1.538, 4.44, 0.312], [-3.076, 1.776, 0.312], [-10.765, -0.888, 2.199], [-7.69, -0.888, 2.199], [-9.227, 1.776, 2.199], [-4.614, -0.888, 2.199], [-6.152, 1.776, 2.199], [-1.538, 4.44, 2.199], [-3.076, 1.776, 2.199], [-1.538, 0.888, 2.83], [-9.227, -1.776, 2.83], [-10.765, 0.888, 2.83], [-6.152, 3.552, 2.83], [-7.69, 0.888, 2.83], [-3.076, 3.552, 2.83], [-4.614, 0.888, 2.83], [-1.538, 0.89, 4.723], [-9.227, -1.776, 4.726], [-10.765, 0.889, 4.724], [-6.151, 3.55, 4.725], [-7.69, 0.886, 4.726], [-3.076, 3.554, 4.722], [-4.613, 0.888, 4.724], [-10.765, -0.886, 5.35], [-7.689, -0.89, 5.354], [-9.227, 1.775, 5.353], [-4.614, -0.887, 5.348], [-6.152, 1.774, 5.352], [-1.538, 4.442, 5.347], [-3.076, 1.779, 5.347], [-3.076, 1.782, 7.235], [-4.613, -0.886, 7.238], [-1.539, 4.446, 7.235], [-6.151, 1.771, 7.243], [-10.766, -0.884, 7.24], [-9.226, 1.77, 7.245], [-7.689, -0.897, 7.247], [-3.077, 0.01, 7.862], [-4.616, 2.666, 7.866], [-6.152, -0.007, 7.875], [-1.538, 2.674, 7.864], [-10.763, 2.666, 7.867], [-7.689, 2.651, 7.883], [-9.225, -0.007, 7.881], [-4.614, 2.675, 9.748], [-3.076, 0.036, 9.744], [-1.539, 2.7, 9.748], [-10.764, 2.676, 9.748], [-6.147, -0.018, 9.756], [-7.684, 2.634, 9.767], [-9.223, -0.014, 9.764], [-4.592, -0.875, 10.384], [-3.068, 1.819, 10.38], [-1.546, 4.491, 10.382], [-6.133, 1.751, 10.401], [-7.682, -0.928, 10.416], [-0.015, 1.793, 10.395], [-9.237, 1.757, 10.42], [-10.774, 2.679, 12.337], [-6.133, -0.09, 12.301], [-9.22, -0.177, 12.308], [-4.643, 2.72, 12.299], [-7.673, 2.48, 12.316], [-1.557, 2.834, 12.308], [-3.106, 0.162, 12.317], [-5.376, 1.31, 14.462], [-4.04, 4.246, 14.479], [-6.719, -1.632, 14.484], [-10.77, -0.028, 14.501], [-8.067, 0.715, 14.515], [-2.698, 1.892, 14.519], [-9.404, -2.293, 14.534], [-1.365, 4.898, 14.543], [-4.717, 2.794, 16.741], [-3.381, 0.453, 16.75], [-7.384, 2.163, 16.749], [-6.05, -0.181, 16.739], [-10.088, 1.481, 16.761], [-8.735, -0.832, 16.753], [-2.033, 3.446, 16.754], [-0.674, 1.13, 16.762], [-5.385, 1.312, 18.988], [-4.043, 4.31, 18.988], [-8.07, 0.639, 18.992], [-6.73, 3.639, 18.986], [-10.766, -0.022, 18.986], [-9.416, 2.973, 18.99], [-2.695, 1.975, 18.986], [-1.342, 4.972, 18.985]]}}, {"contact_face": "(110)", "contact_strains_percent": [-0.9, -2.9], "area_angstrom2": 41.0, "formula": "C40Si45W35", "electron_barrier_eV": 1.63, "hole_barrier_eV": 1.5, "interface_energy_J_per_m2": 2.71, "rough_electron_barrier_at_the_opposite_face_eV": 1.96, "k_mesh": [6, 4, 1], "largest_force_eV_per_angstrom": 0.223, "relaxation_settled": true, "thickest_mixed_layer_angstrom": 0.2, "contact_atoms": 35, "contact_atoms_over_3.6_angstrom_from_the_semiconductors": 20, "structure_from_the_learned_potential": {"lattice_angstrom": [[0.0, 5.327, 0.0], [-7.689, -2.664, 0.0], [2.493, 0.646, 35.909]], "species": ["W", "W", "W", "W", "W", "W", "Si", "W", "W", "W", "W", "W", "Si", "Si", "Si", "Si", "C", "C", "C", "C", "C", "Si", "Si", "Si", "Si", "Si", "C", "C", "C", "C", "C", "Si", "Si", "Si", "Si", "Si", "C", "C", "C", "C", "C", "Si", "Si", "Si", "Si", "Si", "C", "C", "C", "C", "C", "Si", "Si", "Si", "Si", "Si", "C", "C", "C", "C", "C", "Si", "Si", "Si", "Si", "Si", "C", "C", "C", "C", "C", "Si", "Si", "Si", "Si", "Si", "C", "C", "C", "C", "C", "Si", "Si", "Si", "Si", "Si", "C", "C", "C", "C", "C", "Si", "Si", "Si", "Si", "Si", "W", "W", "W", "W", "W", "W", "W", "W", "W", "W", "W", "W", "W", "W", "W", "W", "W", "W", "W", "W", "W", "W", "W", "W"], "cartesian_positions_angstrom": [[-6.419, 0.884, -13.972], [-1.296, 2.643, -13.966], [-1.292, -0.018, -13.968], [-6.411, -1.778, -13.962], [-3.856, -0.9, -13.965], [-3.85, 1.765, -13.964], [-0.012, 1.762, -11.846], [-5.18, 0.049, -11.698], [-0.005, 4.43, -11.686], [-2.533, 0.807, -11.68], [-2.559, 3.477, -11.651], [-5.136, 2.709, -11.642], [-4.384, -1.014, -9.714], [-6.245, 1.473, -9.713], [-1.453, 4.688, -9.704], [-3.291, 1.919, -9.7], [-4.58, -0.902, -7.867], [-6.163, 1.728, -7.869], [-3.101, 1.798, -7.852], [-1.53, 4.469, -7.854], [-7.693, -0.89, -7.83], [-6.208, -1.771, -7.308], [-1.488, 0.93, -7.26], [-0.01, 3.484, -7.254], [-4.622, 0.88, -7.224], [-3.057, 3.566, -7.208], [-1.552, 0.89, -5.347], [-6.139, -1.787, -5.372], [-7.694, 0.9, -5.343], [-3.068, 3.552, -5.336], [-4.615, 0.88, -5.347], [-7.687, -0.888, -4.748], [-4.62, -0.899, -4.724], [-6.157, 1.779, -4.728], [-1.532, 4.449, -4.719], [-3.073, 1.77, -4.718], [-7.69, -0.888, -2.836], [-4.614, -0.888, -2.836], [-6.152, 1.776, -2.836], [-1.538, 4.44, -2.836], [-3.076, 1.776, -2.836], [-6.152, 0.0, -2.205], [-3.076, 0.0, -2.205], [-4.614, 2.664, -2.205], [0.0, 0.0, -2.205], [-1.538, 2.664, -2.205], [-6.152, 0.0, -0.312], [-3.076, 0.0, -0.312], [-4.614, 2.664, -0.312], [0.0, 0.0, -0.312], [-1.538, 2.664, -0.312], [-7.69, -0.888, 0.312], [-4.614, -0.888, 0.312], [-6.152, 1.776, 0.312], [-1.538, 4.44, 0.312], [-3.076, 1.776, 0.312], [-7.69, -0.888, 2.199], [-4.614, -0.888, 2.199], [-6.152, 1.776, 2.199], [-1.538, 4.44, 2.199], [-3.076, 1.776, 2.199], [-1.538, 0.888, 2.83], [-6.152, -1.776, 2.83], [-7.69, 0.888, 2.83], [-3.076, 3.552, 2.83], [-4.614, 0.888, 2.83], [-1.535, 0.887, 4.728], [-6.154, -1.774, 4.724], [-7.69, 0.888, 4.723], [-3.076, 3.554, 4.723], [-4.611, 0.893, 4.722], [-7.69, -0.884, 5.358], [-4.617, -0.883, 5.347], [-6.152, 1.776, 5.348], [-1.537, 4.435, 5.356], [-3.07, 1.78, 5.352], [-4.621, -0.88, 7.227], [-6.153, 1.778, 7.23], [-3.066, 1.783, 7.237], [-1.536, 4.43, 7.246], [-7.69, -0.881, 7.253], [-4.614, 2.669, 7.855], [-3.079, 0.001, 7.856], [-7.688, 2.666, 7.868], [-6.15, 0.011, 7.885], [-1.535, 2.659, 7.908], [-3.081, -0.006, 9.719], [-4.615, 2.669, 9.722], [-7.691, 2.665, 9.751], [-6.147, 0.014, 9.795], [-1.539, 2.65, 9.85], [-4.607, -0.895, 10.423], [-6.14, 1.819, 10.421], [-1.56, 4.456, 10.421], [-3.113, 1.75, 10.427], [-7.653, -0.916, 10.461], [-1.387, 2.428, 12.759], [-6.46, 0.643, 12.846], [-6.466, -2.047, 12.877], [-3.915, 1.534, 12.904], [-1.37, -0.253, 12.914], [-3.92, -1.131, 12.915], [-0.069, 4.174, 15.1], [-0.077, 1.529, 15.097], [-2.635, 0.646, 15.132], [-5.211, -0.25, 15.13], [-5.206, 2.417, 15.139], [-2.622, 3.291, 15.143], [-6.488, 0.634, 17.398], [-3.924, 1.524, 17.402], [-1.356, 2.414, 17.392], [-6.488, -2.031, 17.395], [-3.919, -1.137, 17.401], [-1.356, -0.249, 17.4], [-5.206, -0.253, 19.671], [-2.639, 0.636, 19.675], [-0.081, 1.523, 19.673], [-5.205, 2.412, 19.671], [-2.64, 3.298, 19.68], [-0.08, 4.188, 19.678]]}, "structure_relaxed_in_r2scan": {"lattice_angstrom": [[0.0, 5.327, 0.0], [-7.689, -2.664, 0.0], [2.454, 0.666, 35.876]], "species": ["W", "W", "W", "W", "W", "W", "Si", "W", "W", "W", "W", "W", "Si", "Si", "Si", "Si", "C", "C", "C", "C", "C", "Si", "Si", "Si", "Si", "Si", "C", "C", "C", "C", "C", "Si", "Si", "Si", "Si", "Si", "C", "C", "C", "C", "C", "Si", "Si", "Si", "Si", "Si", "C", "C", "C", "C", "C", "Si", "Si", "Si", "Si", "Si", "C", "C", "C", "C", "C", "Si", "Si", "Si", "Si", "Si", "C", "C", "C", "C", "C", "Si", "Si", "Si", "Si", "Si", "C", "C", "C", "C", "C", "Si", "Si", "Si", "Si", "Si", "C", "C", "C", "C", "C", "Si", "Si", "Si", "Si", "Si", "W", "W", "W", "W", "W", "W", "W", "W", "W", "W", "W", "W", "W", "W", "W", "W", "W", "W", "W", "W", "W", "W", "W", "W"], "cartesian_positions_angstrom": [[-6.446, 0.86, -13.937], [-1.312, 2.64, -13.968], [-1.289, -0.015, -13.931], [-6.423, -1.796, -13.969], [-3.876, -0.902, -13.95], [-3.856, 1.746, -13.945], [-0.023, 1.754, -11.863], [-5.184, 0.027, -11.683], [-0.015, 4.418, -11.682], [-2.555, 0.815, -11.661], [-2.566, 3.462, -11.663], [-5.158, 2.717, -11.657], [-4.439, -1.065, -9.696], [-6.216, 1.47, -9.721], [-1.489, 4.685, -9.707], [-3.209, 1.975, -9.672], [-4.578, -0.903, -7.861], [-6.156, 1.732, -7.884], [-3.099, 1.809, -7.841], [-1.538, 4.472, -7.862], [-7.695, -0.884, -7.852], [-6.207, -1.77, -7.301], [-1.489, 0.93, -7.255], [-0.007, 3.496, -7.262], [-4.622, 0.883, -7.224], [-3.058, 3.572, -7.193], [-1.551, 0.891, -5.347], [-6.139, -1.785, -5.372], [-7.694, 0.903, -5.351], [-3.067, 3.554, -5.328], [-4.615, 0.881, -5.346], [-7.688, -0.884, -4.743], [-4.618, -0.896, -4.722], [-6.158, 1.78, -4.728], [-1.53, 4.45, -4.717], [-3.073, 1.771, -4.716], [-7.69, -0.888, -2.836], [-4.614, -0.888, -2.836], [-6.152, 1.776, -2.836], [-1.538, 4.44, -2.836], [-3.076, 1.776, -2.836], [-6.152, 0.0, -2.205], [-3.076, 0.0, -2.205], [-4.614, 2.664, -2.205], [0.0, 0.0, -2.205], [-1.538, 2.664, -2.205], [-6.152, 0.0, -0.312], [-3.076, 0.0, -0.312], [-4.614, 2.664, -0.312], [0.0, 0.0, -0.312], [-1.538, 2.664, -0.312], [-7.69, -0.888, 0.312], [-4.614, -0.888, 0.312], [-6.152, 1.776, 0.312], [-1.538, 4.44, 0.312], [-3.076, 1.776, 0.312], [-7.69, -0.888, 2.199], [-4.614, -0.888, 2.199], [-6.152, 1.776, 2.199], [-1.538, 4.44, 2.199], [-3.076, 1.776, 2.199], [-1.538, 0.888, 2.83], [-6.152, -1.776, 2.83], [-7.69, 0.888, 2.83], [-3.076, 3.552, 2.83], [-4.614, 0.888, 2.83], [-1.527, 0.883, 4.732], [-6.146, -1.776, 4.726], [-7.68, 0.885, 4.725], [-3.067, 3.551, 4.726], [-4.602, 0.889, 4.726], [-7.681, -0.887, 5.355], [-4.607, -0.887, 5.346], [-6.141, 1.774, 5.345], [-1.525, 4.43, 5.353], [-3.06, 1.778, 5.35], [-4.602, -0.888, 7.231], [-6.135, 1.774, 7.23], [-3.05, 1.777, 7.242], [-1.516, 4.424, 7.253], [-7.674, -0.886, 7.256], [-4.596, 2.661, 7.857], [-3.06, -0.006, 7.853], [-7.664, 2.663, 7.868], [-6.132, 0.006, 7.875], [-1.516, 2.652, 7.9], [-3.056, -0.008, 9.717], [-4.59, 2.661, 9.736], [-7.658, 2.656, 9.755], [-6.118, 0.0, 9.782], [-1.508, 2.648, 9.879], [-4.574, -0.901, 10.433], [-6.112, 1.794, 10.425], [-1.532, 4.472, 10.427], [-3.085, 1.733, 10.422], [-7.616, -0.921, 10.462], [-1.475, 2.46, 12.63], [-6.53, 0.619, 12.837], [-6.536, -2.055, 12.849], [-3.999, 1.55, 12.892], [-1.452, -0.21, 12.896], [-3.993, -1.113, 12.934], [-0.139, 4.184, 15.068], [-0.144, 1.544, 15.088], [-2.697, 0.665, 15.12], [-5.282, -0.236, 15.13], [-5.278, 2.426, 15.13], [-2.685, 3.301, 15.122], [-6.547, 0.646, 17.39], [-3.978, 1.538, 17.394], [-1.411, 2.426, 17.385], [-6.55, -2.022, 17.386], [-3.977, -1.125, 17.39], [-1.419, -0.242, 17.393], [-5.258, -0.244, 19.652], [-2.69, 0.646, 19.652], [-0.134, 1.533, 19.652], [-5.26, 2.42, 19.644], [-2.698, 3.304, 19.667], [-0.129, 4.2, 19.666]]}}, {"contact_face": "(211)", "contact_strains_percent": [2.9, -2.9], "area_angstrom2": 24.6, "formula": "C24Si26W19", "electron_barrier_eV": 1.08, "hole_barrier_eV": 2.06, "interface_energy_J_per_m2": 2.54, "rough_electron_barrier_at_the_opposite_face_eV": 2.28, "k_mesh": [6, 6, 1], "largest_force_eV_per_angstrom": 0.102, "relaxation_settled": true, "thickest_mixed_layer_angstrom": 0.0, "contact_atoms": 19, "contact_atoms_over_3.6_angstrom_from_the_semiconductors": 11, "structure_from_the_learned_potential": {"lattice_angstrom": [[0.0, 5.327, 0.0], [-4.614, -2.664, 0.0], [-0.917, -1.391, 34.122]], "species": ["W", "W", "W", "W", "W", "Si", "Si", "C", "C", "C", "Si", "Si", "Si", "C", "C", "C", "Si", "Si", "Si", "C", "C", "C", "Si", "Si", "Si", "C", "C", "C", "Si", "Si", "Si", "C", "C", "C", "Si", "Si", "Si", "C", "C", "C", "Si", "Si", "Si", "C", "C", "C", "Si", "Si", "Si", "C", "C", "C", "Si", "Si", "Si", "W", "W", "W", "W", "W", "W", "W", "W", "W", "W", "W", "W", "W", "W"], "cartesian_positions_angstrom": [[-0.511, 1.48, -12.802], [-2.79, 0.164, -12.781], [-0.098, 4.322, -11.504], [-2.46, 3.083, -11.504], [-4.471, -0.805, -10.207], [-2.946, 1.451, -9.673], [-1.754, -0.613, -9.672], [-4.616, -0.89, -7.957], [-3.072, 1.769, -7.823], [-1.541, -0.885, -7.823], [-0.003, 3.528, -7.27], [-3.098, -1.769, -7.271], [-1.509, 0.902, -7.23], [-1.528, 0.892, -5.338], [-3.083, -1.774, -5.358], [-4.615, 0.88, -5.357], [-4.61, -0.887, -4.723], [-1.538, 4.436, -4.735], [-3.078, 1.776, -4.735], [-4.614, -0.888, -2.836], [-1.538, 4.44, -2.836], [-3.076, 1.776, -2.836], [-3.076, 0.0, -2.205], [0.0, 0.0, -2.205], [-1.538, 2.664, -2.205], [-3.076, 0.0, -0.312], [0.0, 0.0, -0.312], [-1.538, 2.664, -0.312], [-4.614, -0.888, 0.312], [-1.538, 4.44, 0.312], [-3.076, 1.776, 0.312], [-4.614, -0.888, 2.199], [-1.538, 4.44, 2.199], [-3.076, 1.776, 2.199], [-1.538, 0.888, 2.83], [-3.076, -1.776, 2.83], [-4.614, 0.888, 2.83], [-1.539, 0.889, 4.73], [-3.076, -1.775, 4.73], [-4.611, 0.891, 4.729], [-4.616, -0.885, 5.343], [-1.537, 4.437, 5.343], [-3.073, 1.778, 5.355], [-1.535, 4.434, 7.238], [-4.618, -0.881, 7.237], [-3.072, 1.78, 7.259], [-3.073, -0.015, 7.858], [-0.013, 0.012, 7.858], [-1.527, 2.671, 7.884], [-3.066, -0.028, 9.747], [-0.02, 0.026, 9.747], [-1.515, 2.679, 9.81], [-3.093, 1.767, 10.239], [-1.526, -0.841, 10.473], [-4.568, -0.897, 10.478], [-1.748, 2.554, 12.287], [-4.048, 1.231, 12.513], [-3.711, -1.235, 13.516], [-1.4, 0.087, 13.522], [-3.322, 1.65, 14.895], [-1.034, 2.97, 14.892], [-2.943, -0.8, 16.139], [-0.64, 0.542, 16.134], [-2.563, 2.091, 17.468], [-0.256, 3.424, 17.458], [-2.17, -0.342, 18.751], [-4.477, -1.676, 18.768], [-1.809, 2.536, 20.04], [-4.112, 1.196, 20.04]]}, "structure_relaxed_in_r2scan": {"lattice_angstrom": [[0.0, 5.327, 0.0], [-4.614, -2.664, 0.0], [-0.94, -1.405, 34.143]], "species": ["W", "W", "W", "W", "W", "Si", "Si", "C", "C", "C", "Si", "Si", "Si", "C", "C", "C", "Si", "Si", "Si", "C", "C", "C", "Si", "Si", "Si", "C", "C", "C", "Si", "Si", "Si", "C", "C", "C", "Si", "Si", "Si", "C", "C", "C", "Si", "Si", "Si", "C", "C", "C", "Si", "Si", "Si", "C", "C", "C", "Si", "Si", "Si", "W", "W", "W", "W", "W", "W", "W", "W", "W", "W", "W", "W", "W", "W"], "cartesian_positions_angstrom": [[-0.498, 1.491, -12.801], [-2.77, 0.176, -12.802], [-0.084, 4.341, -11.501], [-2.436, 3.089, -11.496], [-4.493, -0.828, -10.204], [-2.908, 1.46, -9.655], [-1.722, -0.578, -9.654], [-4.621, -0.893, -7.966], [-3.072, 1.769, -7.823], [-1.542, -0.881, -7.824], [-0.003, 3.53, -7.268], [-3.096, -1.768, -7.268], [-1.517, 0.9, -7.218], [-1.534, 0.889, -5.331], [-3.088, -1.776, -5.356], [-4.62, 0.877, -5.356], [-4.615, -0.889, -4.722], [-1.543, 4.434, -4.734], [-3.083, 1.774, -4.734], [-4.614, -0.888, -2.836], [-1.538, 4.44, -2.836], [-3.076, 1.776, -2.836], [-3.076, 0.0, -2.205], [0.0, 0.0, -2.205], [-1.538, 2.664, -2.205], [-3.076, 0.0, -0.312], [0.0, 0.0, -0.312], [-1.538, 2.664, -0.312], [-4.614, -0.888, 0.312], [-1.538, 4.44, 0.312], [-3.076, 1.776, 0.312], [-4.614, -0.888, 2.199], [-1.538, 4.44, 2.199], [-3.076, 1.776, 2.199], [-1.538, 0.888, 2.83], [-3.076, -1.776, 2.83], [-4.614, 0.888, 2.83], [-1.539, 0.888, 4.729], [-3.076, -1.776, 4.729], [-4.61, 0.89, 4.726], [-4.616, -0.884, 5.341], [-1.536, 4.436, 5.341], [-3.073, 1.778, 5.352], [-1.533, 4.434, 7.231], [-4.617, -0.88, 7.231], [-3.073, 1.777, 7.256], [-3.07, -0.018, 7.856], [-0.013, 0.015, 7.856], [-1.528, 2.67, 7.88], [-3.045, -0.027, 9.742], [-0.011, 0.042, 9.741], [-1.514, 2.676, 9.81], [-3.095, 1.767, 10.259], [-1.504, -0.842, 10.487], [-4.555, -0.88, 10.491], [-1.745, 2.552, 12.325], [-4.016, 1.247, 12.527], [-3.72, -1.253, 13.548], [-1.42, 0.084, 13.556], [-3.32, 1.643, 14.906], [-1.044, 2.972, 14.914], [-2.958, -0.805, 16.159], [-0.648, 0.539, 16.164], [-2.566, 2.082, 17.502], [-0.266, 3.424, 17.48], [-2.172, -0.34, 18.759], [-4.48, -1.676, 18.789], [-1.818, 2.537, 20.062], [-4.116, 1.189, 20.066]]}}], "notes_on_the_results": {"notes": ["the chemical potentials given are in the middle of the range that the two crystals allow; the search could add or remove atoms at those, as if from a reservoir, and the interface energy includes what that gained; had the two crystals been their only source, with pure elements left over, the same cells would give about 2.8 J/m², or less if those elements reacted in turn"]}, "run_times": ["structure search with the learned potential PET-MAD, 4 runs (69 to 180 atoms): 304 to 780 s each on 16 vCPUs (AMD EPYC).", "r²SCAN relaxation in our DFT code, 3 runs (69 to 180 atoms): 57 to 2,095 s each on 16 vCPUs (AMD EPYC, Intel Xeon).", "r²SCAN single point in our DFT code (180 atoms): 893 s on 16 vCPUs (AMD EPYC).", "r²SCAN single point in our DFT code, 2 runs (69 to 120 atoms): 52 to 104 s each on 16 vCPUs (AMD EPYC)."]}